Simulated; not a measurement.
{"formula": "NbMoO4", "space_group": "Cmmm", "property": "magnetic ground state among collinear orders", "method": {"name": "r²SCAN+U (U = 2.7 eV on Mo)", "program": "dft", "known_error": "On oxides and halides with a U in our tests, it told rightly whether a magnet has a net moment or is an antiferromagnet in 158 of 184, missed measured ordered moments by 0.3 μB on average, and gave an order to 10 of 11 that really have none. Its competing phases and elements may have used one too. Put on one zero, their energies agreed within 0.13 meV per atom in nine of ten, but about one magnetic run in fifty ended in another state."}, "notes": ["The moments are spins alone, and a site's is that within a sphere whose radius is about 0.4 of its atom's shortest bond. That holds only a third to three quarters of a 4d or 5d ion's spin.", "The gap in r²SCAN+U may be too narrow, but a U on Mo or W can also open a gap in a crystal that is really a metal."], "caution": "Some of these results are doubtful; see the notes after them.", "values": {"magnetic_order": "antiferromagnetic", "kind_of_order_is_decided_in_this_method": true, "net_moment_μB_per_formula_unit": 0.0, "site_moments_μB": {"Mo": [1.7, -1.7]}, "list_of_orders": [{"order": "the ground state's order (spins opposed in all of the Mo–Mo pairs at 3.16 Å, none at 4.77 Å and none at 6.68 Å)", "energy_meV_per_magnetic_atom": -56}, {"order": "spins opposed in all of the Mo–Mo pairs at 3.16 Å, 1/4 at 4.77 Å and half at 6.68 Å", "energy_meV_per_magnetic_atom": -54}, {"order": "spins opposed in all of the Mo–Mo pairs at 3.16 Å, half at 4.77 Å and all at 6.68 Å", "energy_meV_per_magnetic_atom": -53}, {"order": "spins opposed in all of the Mo–Mo pairs at 3.16 Å, half at 4.77 Å and none at 6.68 Å", "energy_meV_per_magnetic_atom": -53}, {"order": "parallel spins", "energy_meV_per_magnetic_atom": 0}]}, "structure": {"cell": {"a": 6.738, "b": 6.817, "c": 3.126}, "sites": [["Nb", "2a", 0, 0, 0], ["Mo", "2c", 0.5, 0, 0.5], ["O", "4g", 0.2902, 0, 0], ["O", "4j", 0, 0.187, 0.5]], "relaxed_in": "r²SCAN+U (U = 2.7 eV on Mo)", "starting_structure": "a calculated one from the Materials Project"}, "ground_state": {"method": "r²SCAN+U", "program": "dft", "energy_above_hull_meV_per_atom": 13}, "notes_on_the_results": {"notes": ["By their coarse meshes of k-points, the list's energies can be several meV off.", "The crystal lies 13 meV per atom above another structure of this formula, one from our own calculations in space group I4_1md.", "Spins are opposed in all of the Mo–Mo pairs at 3.13 Å. The spins form alternating (001) layers, 3.1 Å apart.", "This is the lowest state found from 12 collinear starts. The list's distances and energies, per Mo, are from rougher runs with fewer k-points, on the structure relaxed from parallel spins. With the two compared states relaxed and with the full k-points, this state lies 69 meV per Mo below parallel spins. The list leaves out further states, from −52 up. In the list, the state at 0 is a metal.", "A U works against bonds between atoms of Mo or W, and favours moments in their place: in our tests with r²SCAN, it removed the pairs of MoO₂'s measured structure, and took the real La₂Mo₂O₇ from 9 to 67 meV per atom above the hull. Here such atoms have moments and lie near enough to bond, so those moments, the structure and any gap may be false, and the crystal may seem more stable than it is."]}}